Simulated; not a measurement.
{"formula": "KNaIrBr6", "space_group": "P312", "property": "Bader charges", "method": {"name": "r²SCAN+rVV10, with Bader's analysis of the density", "program": "our DFT code", "known_error": "In our tests on over 100 crystals, our DFT code's and VASP's mean charges of an element differed by 0.01 e in the median, and by about 0.3 e at most, in perchlorates, where our DFT code's match a calculation with all the electrons."}, "notes": ["A Bader charge is not an oxidation state: in a salt it's usually smaller, and in an alloy it also counts how the atoms share the space.", "Our own script averages the atoms' charges, and gives any maximum of the density on a bond between two like atoms of a non-metal or metalloid to those atoms.", "Electrons between the atoms, as in an electride, count as an atom's unless the density has a maximum there.", "The values leave out spin–orbit coupling.", "The remaining notes are on the crystal's structure and ground state.", "Without a U, r²SCAN+rVV10 can turn an insulating oxide or halide with moments into a metal.", "The magnetic orders were compared without spin–orbit coupling, which is strong on Ir, and can change which is lowest.", "r²SCAN+rVV10 can give a metal moments that are too large, or that the real one lacks, and can choose the wrong order."], "caution": "The crystal's structure or ground state is in some doubt; see the notes after the results.", "values": {"mean_charges_e": {"K": 0.85, "Na": 0.87, "Ir": 0.87, "Br": -0.43}, "mean_basin_volumes_Å3": {"K": 21.8, "Na": 9.4, "Ir": 15.9, "Br": 38.7}}, "structure": {"cell": {"a": 7.13, "c": 6.494}, "sites": [["K", "1a", 0, 0, 0], ["Na", "1d", "1/3", "2/3", 0.5], ["Ir", "1f", "2/3", "1/3", 0.5], ["Br", "6l", 0.3894, 0.0445, 0.7214]], "relaxed_in": "r²SCAN+rVV10", "starting_structure": "a calculated one from the Alexandria database"}, "ground_state": {"method": "r²SCAN+rVV10", "program": "our DFT code", "energy_above_hull_meV_per_atom": 90, "magnetic_order": "ferromagnetic", "kind_of_order_is_decided_in_this_method": false}, "notes_on_the_results": {"notes": ["The basins leave out 2% of the cell, where the density is under 0.001 electrons per bohr³.", "The remaining notes are on the crystal's structure and ground state.", "The magnetic order is undecided, since the lowest states are too close to rank with confidence.", "The Ir ions lie on a symmetry axis and, by a rough count from the net moment, may have their d level partly filled. Uniform strains that split it led to no clearly lower state, but no run started from a Jahn–Teller distortion that alternates from ion to ion. So r²SCAN+rVV10 could have missed a gap that needs such a distortion, or an order of the orbitals or charges.", "Spin–orbit coupling takes the ground state's density of states at the Fermi level from 0.51 to 0.39 per eV per atom.", "Spin–orbit coupling takes the ground state's largest spin moment from 0.49 to 0.16 μB."]}, "run_times": {"this_property": ["Our DFT code, r²SCAN+rVV10 single point with Bader charges (9 atoms, 384 k-points, spin-polarised): 54 s on 16 vCPUs (Intel Xeon)."]}}